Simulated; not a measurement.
{"formula": "LaV(PO4)2", "space_group": "C2", "property": "effective masses", "method": {"name": "r²SCAN+U without spin–orbit coupling or phonons, as the bare bands' conductivity masses, averaged over each edge's carriers at 300 K", "program": "The DFT code and BoltzTraP2 26.3.1"}, "notes": ["A carrier's mass is the harmonic mean over directions.", "The distance to the next band is the least at one k-point, among the states within 0.1 eV of the edge.", "The masses are averaged over magnetic domains.", "The moments are held in their order, which a real crystal may have lost at 300 K. Another order, even of nearly the same energy, can halve or double a heavy mass.", "Values are capped at 50 mₑ. A heavier mass is only rough, and the interpolation's noise can make it far too light.", "These masses can depend strongly on the U, and with the same U two codes differed by a quarter in one of our tests. Real carriers in such a crystal may hop as small polarons, which are left out.", "The remaining notes are on the crystal's structure and ground state.", "In our tests on oxides, the gap in r²SCAN with a U missed measured ones by 0.5 eV on average, and was about as often too wide as too narrow.", "r²SCAN+U can choose the wrong magnetic order, or give one to a crystal that really has none."], "caution": "Some of these results are doubtful; see the notes after them.", "values": {"electron_mass_mₑ": "over 50", "electron_masses_by_direction_mₑ": {"along a": 40, "along b": "over 50", "normal to the ab plane": "over 50"}, "electron_density_of_states_mass_mₑ": 23, "effective_density_of_conduction_states_at_300_K_per_cm3": 2.8e+21, "distance_to_the_next_conduction_band_of_its_spin_eV": 1.25, "hole_mass_mₑ": 17, "hole_masses_by_direction_mₑ": {"at 8° from the normal to the bc plane": 8.8, "along b": 22, "at 8° from c": 46}, "hole_density_of_states_mass_mₑ": 11, "effective_density_of_valence_states_at_300_K_per_cm3": 9.6e+20, "distance_to_the_next_valence_band_of_its_spin_eV": 0.34}, "structure": {"cell": {"a": 7.942, "b": 5.236, "c": 7.281, "beta": 93.92}, "sites": [["La", "2a", 0, 0, 0], ["V", "2b", 0, 0.9639, 0.5], ["P", "4c", 0.1313, 0.4598, 0.2787], ["O", "4c", 0.0088, 0.2313, 0.2969], ["O", "4c", 0.0345, 0.7161, 0.2805], ["O", "4c", 0.1997, 0.4249, 0.087], ["O", "4c", 0.2385, 0.9528, 0.5599]], "relaxed_in": "r²SCAN+U (U = 1 eV on V)", "starting_structure": "a calculated one from the Alexandria database"}, "ground_state": {"method": "r²SCAN+U", "program": "dft", "energy_above_hull_meV_per_atom": 22, "magnetic_order": "antiferromagnetic"}, "notes_on_the_results": {"notes": ["Electrons: 40.2 mₑ along a, 91 along b and 1600 normal to the ab plane, with a harmonic mean of 82. Their density-of-states mass, with all bands and valleys, is 23.1 mₑ. At the edge's own wavevector, the next band of its spin lies 1.32 eV higher. Among the states within 0.1 eV of the edge, that vertical distance falls to about 1.25 eV.", "The gap of these bands, 1.73 eV, is well under HSE06's, 3.45, but HSE06 can overstate the gaps of such compounds, so either may be the nearer.", "The magnetic cell is twice as large as the crystal's primitive cell. That folds the bands, so the next band can be the same one, brought from another wavevector."], "on_the_method": {"known_error": "We have no test on magnets or on bands as narrow as its electrons' and holes', whose masses depend strongly on the functional and the U, and whose real carriers often hop as small polarons."}}, "run_times": {"this_property": ["r²SCAN+U single point with band energies, 4 runs (24 atoms, 144 k-points, spin-polarised): from 48 s (bands at 24 k-points) to 2.5 min (bands at 320 k-points) on 16 vCPUs (AMD EPYC), summing to 6.7 min.", "BoltzTraP2, band interpolation and Boltzmann transport (24 atoms, 6 bands, 101 irreducible k-points): 4 s on 4 vCPUs (Intel Xeon).", "Together these used 1.8 vCPU-hours."]}}